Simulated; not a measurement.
{"formula": "ScMgTi2N", "space_group": "P4/mmm", "property": "magnetic ground state among collinear orders", "method": {"name": "r²SCAN", "program": "dft", "known_error": "On metals with no moment on V to Ni or in an f shell in our tests, it told rightly whether a magnet has a net moment or is an antiferromagnet in 4 of 7, gave moments to 7 of 18 that have no magnetic order, and made weak magnets' moments several times too large. Its competing phases and elements may have used any of our builds. Put on one zero, their energies agreed within 0.13 meV per atom in nine of ten, but about one magnetic run in fifty ended in another state."}, "notes": ["The moments are spins alone, and a site's is that within a sphere whose radius is about 0.4 of its atom's shortest bond."], "caution": "Some of these results are doubtful; see the notes after them.", "structure": {"cell": {"a": 4.208, "c": 4.448}, "sites": [["Sc", "1a", 0, 0, 0], ["Mg", "1c", 0.5, 0.5, 0], ["Ti", "2e", 0, 0.5, 0.5], ["N", "1b", 0, 0, 0.5]], "relaxed_in": "r²SCAN", "starting_structure": "a calculated one from the Alexandria database"}, "values": {"magnetic_order": "antiferromagnetic", "kind_of_order_is_decided_in_this_method": true, "net_moment_μB_per_formula_unit": 0.0, "site_moments_μB": {"Ti": [0.24, -0.24]}, "list_of_orders": [{"order": "the ground state's order (spins opposed in half of the Ti–Ti pairs at 2.97 Å and all of the bridged Ti–Ti pairs at 4.21 Å)", "energy_meV_per_magnetic_atom": -3.2}, {"order": "spins opposed in all of the Ti–Ti pairs at 2.97 Å and none of the bridged Ti–Ti pairs at 4.21 Å", "energy_meV_per_magnetic_atom": -0.9}, {"order": "no moments", "energy_meV_per_magnetic_atom": 0}]}, "ground_state": {"method": "r²SCAN", "program": "dft", "energy_above_hull_meV_per_atom": 96}, "notes_on_the_results": {"notes": ["By their coarse meshes of k-points, the list's energies can be several meV off.", "Spins are opposed in half of the Ti–Ti pairs at 2.98 Å and in all at 4.21 Å. The spins form alternating (111) layers, 2.5 Å apart. The pairs that N bridges at over 140° are Ti–N–Ti at 4.21 Å (180°), all opposed. Only some starts reach its moments, and DFT often gives such a metal moments that the real one lacks, so this one's may not be real.", "This is the lowest state found from eight collinear starts. The list's distances and energies, per Ti, are from rougher runs with fewer k-points, on the structure relaxed from parallel spins. With the two compared states relaxed and with the full k-points, this state lies 5.1 meV per Ti below the state without moments."]}}